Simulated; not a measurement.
{"formula": "HfTiO4", "space_group": "P2/c", "property": "band gap under pressure", "method": {"name": "r²SCAN, from cells of slightly less and more volume with the shape and atoms relaxed, at 0 K", "program": "dft", "known_error": "In our tests of r²SCAN on nine mostly stiff crystals without moments, the gap's dE/d ln V was on average 1.0 eV from the measured one and its dE/dP 7 meV per GPa, though a soft crystal's error per GPa can be many times that."}, "notes": ["The slopes leave out spin–orbit coupling, which can change them.", "The remaining notes are on the crystal's structure and ground state.", "In a wide-gap oxide of Ti, V, Nb, Ta, Mo or W, the gap in r²SCAN is typically 0 to 15% below the measured edge of absorption, by our tests."], "caution": "Some of these results are doubtful; see the notes after them.", "values": {"gap_slope_with_pressure_meV_per_GPa": null, "gap_slope_with_log_volume_eV": null, "least_direct_gap_slope_with_log_volume_eV": null, "hydrostatic_bulk_modulus_GPa": 179}, "measured": ["Measured on HfTiO4 (columbite-type (alpha-PbO2), disordered cations, Pbcn): bulk modulus 147 GPa (ceramic, 300 K, high-pressure x-ray diffraction)."], "structure": {"cell": {"a": 4.884, "b": 5.163, "c": 5.021, "beta": 97}, "sites": [["Hf", "2e", 0, 0.2369, 0.25], ["Ti", "2f", 0.5, 0.6971, 0.25], ["O", "4g", 0.2377, 0.0764, 0.5902], ["O", "4g", 0.2544, 0.4355, 0.9944]], "relaxed_in": "r²SCAN", "starting_structure": "a calculated one from the Alexandria database"}, "ground_state": {"method": "r²SCAN", "program": "dft", "energy_above_hull_meV_per_atom": 17, "band_gap_eV": 3.54, "band_gap_with_spin_orbit_eV": 3.53, "magnetic_order": "none"}, "notes_on_the_results": {"notes": ["With 2% less and more volume (steps of 0.02 in ln V), and the shape and atoms relaxed, the pressure changes by +4.47 and −2.70 GPa, which is a bulk modulus of 179 GPa. Each 1% of volume changes a by 0.13%, b by 0.75% and c by 0.08%, and the angles too.", "The r²SCAN gap changes by 0 meV when squeezed and by +16 meV when stretched. Those make no single slope. The squeezed side alone gives a dE/d ln V of 0.01 eV and the stretched side 0.78, and neither counts as a result.", "The least direct gap changes by −28 meV when squeezed and by +2 meV when stretched. Those make no single slope. The squeezed side alone gives a dE/d ln V of 1.40 eV and the stretched side 0.08, and neither counts as a result."]}, "run_times": {"this_property": ["r²SCAN relaxation in a fixed cell, 9 runs (12 atoms, 300 k-points): from 13 s (4 steps) to 28 s (6 steps) on 16 vCPUs (AMD EPYC), summing to 2.9 min.", "r²SCAN single point with band energies, 3 runs (12 atoms, 90 k-points, bands at 74 k-points): 12 to 14 s each on 4 vCPUs (AMD EPYC), summing to 39 s.", "Together these used 48 vCPU-minutes."]}}